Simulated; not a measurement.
{"formula": "CdC12N2H10Br2", "space_group": "P-1", "property": "relaxed structure and formation energy", "method": {"name": "r²SCAN+rVV10", "program": "dft", "known_error": "On molecular and organic crystals with hydrogen in our tests, none with a Hubbard U, it put 14 formation energies 0.1 eV per atom below their measured enthalpies, and made volumes 5% too small, on average. Its competing phases and elements may have used any of our builds. Put on one zero, their energies agreed within 0.13 meV per atom in nine of ten, but about one magnetic run in fifty ended in another state."}, "notes": ["The hull is built from a list of measured and predicted phases of these elements, in the same method. Most of those were relaxed by a learned potential and then loosely by DFT, which in a few left the potential's cell as it was.", "The formation energy leaves out zero-point energy, which matters with so much hydrogen.", "An organic compound can lie far above the hull and still keep, since its bonds change only over high barriers.", "A label such as H1 counts that element's sites, in the structure's order.", "The formation energy is relative to N₂ molecules, H₂ molecules, hcp Cd, graphite and solid Br₂.", "Our list of phases has no other structure of this formula, so none was compared.", "The gap in r²SCAN+rVV10 is typically 20 to 30% too narrow, by our tests."], "values": {"formation_energy_eV_per_atom": -0.113, "energy_above_hull_meV_per_atom": 191, "cohesive_energy_eV_per_atom": 4.92, "band_gap_eV": 2.48, "gap_is_direct": true, "least_direct_gap_eV": 2.48, "density_g_per_cm3": 2.47, "volume_Å3_per_atom": 11.31, "magnetic_order": "none", "dimensions_of_bonding": 2, "is_polar": false, "nearest_neighbours_Å": {"H–C": 1.08, "N–C": 1.34, "C–C": 1.35, "N–Cd": 2.37, "H–Br": 2.69}, "neighbours": {"N": "2 C at 1.34 Å (118° apart) and 1 Cd at 2.37 Å", "H1, H2, H3, H4 and H5": "1 C at 1.08 to 1.09 Å", "Cd": "2 N at 2.37 Å (180° apart) and 4 Br (2 at 2.76 and 2 at 2.80 Å) [CdN₂Br₄ octahedron]", "C1 and C6": "1 H at 1.08 Å, 1 N at 1.34 Å and 1 C at 1.38 Å (N–C–C 123°)", "C2, C3 and C5": "1 H at 1.08 to 1.09 Å and 2 C at 1.35 to 1.45 Å (C–C–C 119 to 125°)", "C4": "3 C (2 at 1.40 and 1 at 1.45 Å)", "Br": "3 H (1 at 2.69, 1 at 2.70 and 1 at 2.78 Å) (bonded to other atoms) and 2 Cd at 2.76 and 2.80 Å (Cd–Br–Cd 88°)"}, "shortest_distances_of_other_pairs_Å": {"Cd–Cd": 3.87}, "lowest_mixture_of_other_formulas": [{"formula": "Cd(NH3)2Br2", "space_group": "C2/m", "share_of_atoms": 0.407, "formation_energy_eV_per_atom": -0.63, "structure_is_by_analogy": true}, {"formula": "C", "share_of_atoms": 0.407}, {"formula": "CH4", "space_group": "I-43m", "share_of_atoms": 0.185, "formation_energy_eV_per_atom": -0.258, "structure_is_from": "the Materials Project"}], "energy_above_that_mixture_meV_per_atom": 191}, "measured": ["Measured at 295 K: a = 3.914 Å, b = 8.870 Å, c = 9.434 Å, α = 79.57°, β = 86.28° and γ = 86.25° (Chem.Commun., 2012; COD 7107435). The relaxed volume is 4.8% smaller. In the measured cell, the relaxed fractional coordinates put every atom but H within 0.18 Å of its measured place, and every H within 0.28 Å. A measured place of H is often rough, above all where it was found with X-rays, which hardly see H and put it too near the atom that it is bonded to.", "Measured: volume 11.89 Å³/atom (295 K, diffraction)."], "structure": {"cell": {"a": 3.866, "b": 8.739, "c": 9.343, "alpha": 77.65, "beta": 86.9, "gamma": 82.24}, "sites": [["N", "2i", 0.0608, 0.8333, 0.8277], ["H", "2i", 0.1381, 0.3499, 0.0294], ["H", "2i", 0.1403, 0.5176, 0.2108], ["H", "2i", 0.176, 0.6258, 0.3904], ["H", "2i", 0.2823, 0.8492, 0.4724], ["H", "2i", 0.2613, 1.003, 0.6696], ["Cd", "1a", 0, 0, 0], ["C", "2i", 0.0447, 0.3107, 0.141], ["C", "2i", 0.0653, 0.5687, 0.4943], ["C", "2i", 0.0467, 0.4035, 0.2435], ["C", "2i", 0.068, 0.6528, 0.6122], ["C", "2i", 0.1862, 0.8012, 0.5819], ["C", "2i", 0.1757, 0.8869, 0.6908], ["Br", "2i", 0.5285, 0.8109, 0.1658]], "relaxed_in": "r²SCAN+rVV10", "before_relaxation": {"source": "a measured one from the Crystallography Open Database", "space_group": "P-1", "cell": {"a": 3.914, "b": 8.87, "c": 9.434, "alpha": 79.57, "beta": 86.28, "gamma": 86.25}, "sites": [["N", "2i", 0.066, 0.8279, 0.8288], ["H", "2i", 0.13, 0.3598, 0.0533], ["H", "2i", 0.135, 0.4988, 0.237], ["H", "2i", 0.135, 0.622, 0.4073], ["H", "2i", 0.255, 0.8473, 0.4882], ["H", "2i", 0.26, 0.9863, 0.672], ["Cd", "1a", 0, 0, 0], ["C", "2i", 0.054, 0.3188, 0.1432], ["C", "2i", 0.0551, 0.5723, 0.4936], ["C", "2i", 0.057, 0.4035, 0.2552], ["C", "2i", 0.0581, 0.6577, 0.6066], ["C", "2i", 0.1791, 0.8063, 0.5782], ["C", "2i", 0.182, 0.891, 0.6902], ["Br", "2i", 0.4965, 0.8213, 0.1554]]}}, "notes_on_the_results": {"notes": ["DFT reaches this structure both by itself and after a learned potential has taken the relaxation's first steps. No distortion of lower symmetry was looked for, except any that an order of spins or orbitals brings, so the crystal may be unstable against one.", "Through its 2 N and 4 Br, Cd shares edges with 2 Cd. That count leaves out C.", "The strongest bonds, judged by their lengths, form layers, and the shortest contact between those is H–H at 2.48 Å. Between atoms other than H it is C–C at 3.50 Å.", "No moments survive from a start with parallel spins.", "The band gap is direct, at the zone-boundary point k = (0, 0, 0.5). Here k is in the reciprocal axes of the conventional cell."]}, "run_times": {"relaxation_and_ground_state": ["The learned potential PET-MAD, first guess at the structure, which DFT may not use (27 atoms): 20 s on 4 vCPUs (AMD EPYC).", "r²SCAN+rVV10 single point, 2 runs (27 atoms, 32 k-points, spin-polarised): 11 to 13 s each on 16 vCPUs (AMD EPYC).", "r²SCAN+rVV10 relaxation, 5 runs (27 atoms): from 11 s (36 k-points, 2 steps) to 19 s (32 k-points, 11 steps) on 16 vCPUs (AMD EPYC), summing to 70 s.", "r²SCAN+rVV10 single point with band energies, 2 runs (27 atoms, 36 k-points): 7 s (bands at 14 k-points) and 11 s (bands at 116 k-points) on 16 vCPUs (AMD EPYC).", "Together these used 31 vCPU-minutes."]}}